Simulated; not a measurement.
{"formula": "NbSeO5", "space_group": "P1", "property": "second-order optical susceptibility", "method": {"name": "r²SCAN perturbation theory to third order, for the electrons at low frequency with the ions held, on the structure from r²SCAN+rVV10", "program": "The DFT code, with our own scripts for the figures over directions", "known_error": "In our tests on 17 crystals with gaps over 1.5 eV in r²SCAN, a main entry was typically 15% from the one measured with infrared light and at worst 3 times it, in NaNO₂, and small entries were far rougher."}, "notes": ["The response has local fields but no excitons, and keeps r²SCAN's own gap, which is about 3.3 eV on its k-mesh, though a mesh can miss the band edges.", "d is half of χ⁽²⁾, in Voigt's notation with x along a and y in the plane of a and b. Symmetry, and Kleinman's at low frequency, gives the entries that aren't listed, and all change sign in the inverted crystal.", "A powder's d is Kurtz and Perry's root mean square over orientations, which ignores phase matching. The largest d is a size, without its sign.", "The remaining notes are on the crystal's structure and ground state.", "In a wide-gap oxide of Ti, V, Nb, Ta, Mo or W, the gap in r²SCAN+rVV10 is typically 0 to 15% below the measured edge of absorption, by our tests."], "structure": {"cell": {"a": 5.156, "b": 5.6, "c": 7.374, "alpha": 72.08, "beta": 69.9, "gamma": 84.29}, "sites": [["Nb", "1a", 0, 0, 0], ["Nb", "1a", 0.05, 0.9428, 0.5009], ["Se", "1a", 0.4379, 0.5808, 0.204], ["Se", "1a", 0.6074, 0.3734, 0.7203], ["O", "1a", -0.0115, 0.8737, 0.7832], ["O", "1a", 0.2018, 0.6299, 0.4163], ["O", "1a", 0.3163, 0.7763, 0.018], ["O", "1a", 0.2765, 0.2961, 0.8083], ["O", "1a", 0.3558, 0.1004, 0.4144], ["O", "1a", 0.6402, 0.674, 0.6306], ["O", "1a", 0.7037, 0.7552, 0.1838], ["O", "1a", 0.721, 0.2718, 0.9185], ["O", "1a", 0.7626, 0.239, 0.5423], ["O", "1a", 0.9804, 0.0767, 0.23]], "relaxed_in": "r²SCAN+rVV10", "starting_structure": "a calculated one from the Alexandria database"}, "values": {"powder_d_pm_per_V": 7.32, "largest_d_with_pump_and_harmonic_polarised_alike_pm_per_V": 15.6, "light_polarised_for_that_d": "at θ = 38° from z and φ = 54° from x", "d_pm_per_V": {"d33": -6.18, "d23": -5.53, "d13": -5.27, "d22": -5.08, "d11": -2.61, "d32": -2.27, "d16": -2.13, "d14": -1.34, "d12": -0.86, "d31": -0.03}, "refractive_indices_for_light_polarised": {"at θ = 79° from z and φ = −77° from x": 1.871, "at θ = 65° from z and φ = −172° from x": 2.027, "at θ = 27° from z and φ = 35° from x": 2.22}, "miller_ratio_pm_per_V": 0.228}, "ground_state": {"method": "r²SCAN+rVV10", "program": "dft", "energy_above_hull_meV_per_atom": 56, "magnetic_order": "none"}, "notes_on_the_results": {"notes": ["Miller's ratio is the powder's d over the cube of the mean linear susceptibility. The run bounds its own numerical error at 0.02 pm/V in an entry of d."]}, "run_times": {"this_property": ["r²SCAN DFPT Raman tensors and χ⁽²⁾ with their ground state (14 atoms, 3×3×3 k-mesh, 48-point k-mesh for the density and further k-points of its own for the field's response): 2.1 min on 16 vCPUs (Intel Xeon)."]}}